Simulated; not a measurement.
{"formula": "Na2FeSe2", "space_group": "Ibam", "property": "altermagnetism and spin splitting", "method": {"name": "r²SCAN", "program": "dft", "known_error": "Its classing of a given order agreed with a second analysis for all 137 antiferromagnets in our tests, so it is as sure as the calculated order and structure."}, "notes": ["These values belong to the calculated collinear order, which may well not be the real one, and another order would have others.", "In the calculated order, spins are parallel out to 5.78 Å, and opposed in all of the Fe–Fe pairs at 6.64 Å and in half at 6.86 Å. The real crystal's pattern can be another.", "The remaining notes are on the crystal's structure and ground state.", "r²SCAN can choose the wrong magnetic order, or give one to a crystal that really has none.", "r²SCAN puts the magnetic metals Cr, Fe and Co too low in energy beside many of their compounds, so this crystal's energy above the hull may be too high."], "caution": "The crystal's structure or ground state is in some doubt; see the notes after the results.", "structure": {"cell": {"a": 6.644, "b": 11.995, "c": 5.776}, "sites": [["Na", "8j", 0.1614, 0.3572, 0], ["Fe", "4a", 0, 0, 0.25], ["Se", "8j", 0.2168, 0.1143, 0]], "relaxed_in": "r²SCAN", "starting_structure": "a calculated one from the Open Quantum Materials Database"}, "values": {"is_altermagnet": false, "largest_spin_moment_within_a_sphere_μB": 3.33}, "ground_state": {"method": "r²SCAN", "program": "dft", "energy_above_hull_meV_per_atom": 1, "magnetic_order": "antiferromagnetic"}, "notes_on_the_results": {"notes": ["It isn't an altermagnet, since a translation takes one spin's atoms to the other's, which makes the two spins' bands the same at every k-point. None of the orders that were searched is one.", "The remaining notes are on the crystal's structure and ground state.", "Without a U, the gap in r²SCAN of a compound with moments on an open d shell can be several times too narrow."]}}